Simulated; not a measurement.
{"formula": "Ni2Pd5", "space_group": "I4/mmm", "property": "surface energy and work function", "of": {"face": "(0 0 1)", "terminations": ["Pd, with Pd at 2.00 Å, Pd at 4.02 Å and Ni at 5.75 Å beneath it as cut", "Pd, with Pd at 2.02 Å and Ni at 3.76 Å beneath it as cut"]}, "method": {"name": "r²SCAN on a slab", "program": "dft", "known_error": "In our r²SCAN tests on four faces of Fe and Ni, work functions were 0.25 to 1.0 eV too low, and Fe's mean surface energy matched measurement; other magnets' are untested."}, "notes": ["The slab was started in the crystal's magnetic order, and no other was tried at the face.", "The surface stress is rough: in our test on one face of a metal, it went from 0.8 to 1.9 N/m with the mesh and the thickness.", "The moments are sizes, for each element's outermost atoms, however deep those lie. Each is within a sphere whose radius is about 0.4 of its atom's shortest bond, so a change in that bond at the face changes the value by that alone.", "The cut breaks 53.7 Pd–Pd (2.78 Å) bonds per nm², for the two new faces together.", "The slab's two sides differ, so its energy and stress are their means, and any pair of numbers is in the order of the terminations.", "The slab is bare and stoichiometric. A learned potential (PET-OMat) chose its cut and starting positions, from which r²SCAN relaxed it, with its middle held. A reconstruction may have been missed, and no other thickness was tried.", "The remaining notes are on the crystal's structure and ground state.", "r²SCAN can give a metal moments that are too large, or that the real one lacks, and can choose the wrong order."], "values": {"mean_surface_energy_J_per_m2": 1.73, "work_function_eV": [5.09, 5.11], "mean_tensile_surface_stress_averaged_over_directions_N_per_m": 2.3, "outer_atoms_move_out_from_slab_middle_A": [{"Pd": -0.03}, {"Pd": -0.04}], "moment_within_spheres_of_topmost_atoms_μB": [{"Pd": 0.25, "Ni": 0.9}, {"Pd": 0.13, "Ni": 0.92}], "their_moment_within_spheres_in_the_crystal_μB": [{"Pd": 0.37, "Ni": 0.91}, {"Pd": 0.31, "Ni": 0.91}]}, "structure": {"cell": {"a": 2.728, "c": 25.859}, "sites": [["Ni", "4e", 0, 0, 0.2774], ["Pd", "2a", 0, 0, 0], ["Pd", "4e", 0, 0, 0.1554], ["Pd", "4e", 0, 0, 0.4228]], "relaxed_in": "r²SCAN", "starting_structure": "a calculated one from the Alexandria database", "slab": {"atoms": 7, "thickness_A": 12.9, "surface_cell": {"a": 2.73, "b": 2.73, "gamma": 90.0}}}, "ground_state": {"method": "r²SCAN", "program": "dft", "energy_above_hull_meV_per_atom": 27, "magnetic_order": "ferromagnetic"}, "notes_on_the_results": {"notes": ["Another cut of this face gives 1.67 J/m², as the mean of its two sides.", "The remaining notes are on the crystal's structure and ground state.", "Another structure of this formula, one from our own calculations in space group I4/mmm too but with its atoms arranged differently, lies 25 meV per atom below the crystal."]}, "run_times": {"this_property": ["The learned potential PET-OMat, first guess at the structure, which DFT may not use (7 atoms): 7 s on 4 vCPUs (AMD EPYC).", "The learned potential PET-OMat, screening and relaxations of candidate slabs, 3 runs (at most 96 atoms): from 24 s (1 face) to 93 s (14 faces) on 16 vCPUs, summing to 2.8 min.", "r²SCAN relaxation in a fixed cell, 5 runs (spin-polarised, cell with vacuum): from 13 s (7 atoms, 196 k-points, 3 steps) to 8.7 min (56 atoms, 28 k-points, 7 steps) on 16 vCPUs (AMD EPYC), summing to 17 min.", "r²SCAN single point, 7 runs (spin-polarised): from 59 s (7 atoms, 2,400 k-points) to 6.8 min (56 atoms, 60 k-points, cell with vacuum) on 16 vCPUs (AMD EPYC), summing to 22 min.", "r²SCAN single point, 2 runs (7 atoms, 400 k-points, spin-polarised, cell with vacuum): 29 s each on 4 vCPUs (AMD EPYC).", "Together these used 11 vCPU-hours.", "These runs were for 5 cuts of its faces together."]}}